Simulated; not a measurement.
{"formula": "BaFe2Nb4O14", "space_group": "P-1", "property": "electric field gradients and quadrupole couplings", "method": {"name": "r²SCAN+U (U = 2.5 eV on Fe)", "program": "dft", "known_error": "In our tests on 74 crystals, none a known magnet or with a U, 83 quadrupole couplings lay typically 10% from the measured ones, but small ones can be far off, and in four salts with nearly degenerate d orbitals Fe's Mössbauer splittings were mostly 1.6 to 3 times too large."}, "notes": ["The gradients are for atoms at rest. Vzz is the tensor's principal value of largest size. A coupling is the size of eQVzz/h, for the isotope's tabulated quadrupole moment Q (Stone, IAEA, INDC(NDS)-0833, 2021). A site's number counts its element's sites in the structure's order.", "The gradients are those of the magnetic state, whose order, uneven filling of the orbitals or slight distortion can give a site a gradient or an asymmetry that the structure's symmetry forbids. Where it makes a site's atoms differ, the largest is given. An NQR line leaves out the hyperfine field of that order, which would split it.", "The remaining notes are on the crystal's structure and ground state.", "In our tests on oxides, the gap in r²SCAN with a U missed measured ones by 0.5 eV on average, and was about as often too wide as too narrow.", "r²SCAN+U can choose the wrong magnetic order, or give one to a crystal that really has none."], "caution": "Some of these results are doubtful; see the notes after them.", "structure": {"cell": {"a": 6.525, "b": 6.722, "c": 8.925, "alpha": 109.93, "beta": 99.2, "gamma": 98.13}, "sites": [["Ba", "1a", 0, 0, 0], ["Fe", "2i", 0.299, 0.6296, 0.7832], ["Nb", "2i", 0.2975, 0.5001, 0.3573], ["Nb", "2i", 0.4664, 0.1621, 0.7992], ["O", "2i", 0.0135, 0.426, 0.2684], ["O", "2i", 0.281, 0.9028, 0.7413], ["O", "2i", 0.3089, 0.367, 0.8428], ["O", "2i", 0.3316, 0.4614, 0.5575], ["O", "2i", 0.3266, 0.7986, 0.0197], ["O", "2i", 0.3701, 0.2891, 0.1903], ["O", "2i", 0.3814, 0.786, 0.3554]], "relaxed_in": "r²SCAN+U (U = 2.5 eV on Fe)", "starting_structure": "a calculated one from the Materials Project"}, "values": {"sites": {"Ba": {"Vzz_1e21_V_per_m2": 21.3, "asymmetry": 0.74, "isotope": "137Ba", "quadrupole_coupling_size_MHz": 121, "highest_NQR_line_MHz": 66.0}, "Fe": {"Vzz_1e21_V_per_m2": 1.19, "asymmetry": 0.65}, "Nb1": {"Vzz_1e21_V_per_m2": -6.36, "asymmetry": 0.99, "isotope": "93Nb", "quadrupole_coupling_size_MHz": 49.2, "highest_NQR_line_MHz": 7.51}, "Nb2": {"Vzz_1e21_V_per_m2": 8.13, "asymmetry": 0.84, "Vzz_axis": "at 46° to its shortest bond (to O)", "isotope": "93Nb", "quadrupole_coupling_size_MHz": 62.9, "highest_NQR_line_MHz": 9.85}, "O1": {"Vzz_1e21_V_per_m2": 1.67, "asymmetry": 0.67, "isotope": "17O", "quadrupole_coupling_size_MHz": 1.03, "highest_NQR_line_MHz": 0.289}, "O2": {"Vzz_1e21_V_per_m2": 2.39, "asymmetry": 0.92, "isotope": "17O", "quadrupole_coupling_size_MHz": 1.48, "highest_NQR_line_MHz": 0.396}, "O3": {"Vzz_1e21_V_per_m2": 3.2, "asymmetry": 0.3, "isotope": "17O", "quadrupole_coupling_size_MHz": 1.98, "highest_NQR_line_MHz": 0.584}, "O4": {"Vzz_1e21_V_per_m2": 2.75, "asymmetry": 0.66, "isotope": "17O", "quadrupole_coupling_size_MHz": 1.7, "highest_NQR_line_MHz": 0.477}, "O5": {"Vzz_1e21_V_per_m2": -2.8, "asymmetry": 0.85, "isotope": "17O", "quadrupole_coupling_size_MHz": 1.73, "highest_NQR_line_MHz": 0.47}, "O6": {"Vzz_1e21_V_per_m2": 2.31, "asymmetry": 0.84, "isotope": "17O", "quadrupole_coupling_size_MHz": 1.43, "highest_NQR_line_MHz": 0.389}, "O7": {"Vzz_1e21_V_per_m2": 2.55, "asymmetry": 0.81, "isotope": "17O", "quadrupole_coupling_size_MHz": 1.58, "highest_NQR_line_MHz": 0.431}}}, "ground_state": {"method": "r²SCAN+U", "program": "dft", "energy_above_hull_meV_per_atom": 147, "magnetic_order": "antiferromagnetic"}, "notes_on_the_results": {"notes": ["By Löwdin's projections, Nb1's d orbitals hold 3.11 electrons, and dxy + dx²−y² − (dxz + dyz)/2 − dz² is −0.06, with z along the axis of Vzz; Nb2's d orbitals hold 3.13 electrons, and dxy + dx²−y² − (dxz + dyz)/2 − dz² is +0.08, with z along the axis of Vzz. These counts move charge from anions to cations, so they compare only between sites with like neighbours, and to about 0.03 electron. A positive imbalance makes Vzz more positive, but uneven p orbitals, which aren't counted, often outweigh it.", "Where the asymmetry is near 1, Vzz's sign and axis say little."]}, "run_times": {"this_property": ["r²SCAN+U single point with electric field gradients (42 atoms, 72 k-points, spin-polarised): 55 s on 16 vCPUs (AMD EPYC).", "r²SCAN+U single point (42 atoms, 72 k-points, spin-polarised): 1.8 min on 16 vCPUs (AMD EPYC).", "Together these used 44 vCPU-minutes."]}}